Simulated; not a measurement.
{"film": "CuAl2", "face": "θ-CuAl₂(101)", "precursor": "[CuCl]3", "co_reactants": ["AlCl3", "H2"], "about": "A calculated cycle of thermal atomic layer deposition (ALD), in growth on one face of the film itself, so it says nothing of nucleation on another material. Its values are calculated, and use a measurement only where they say so. The precursor and the process may never have been tried, and volatility wasn't calculated. * marks an adsorbed species, (g) a gas and (s) a solid. Formulas show which atoms are joined, and no multiple bonds.", "caveat": "In rev-vdW-DF2's tests of this slab with Cl, CO and an adatom, a finer k-mesh than the energies' moved an energy of adsorption by up to 0.03 eV (2.5%), a wider cell (where the site was the same) by 0.01 eV (1.1%), and more held layers by 0.11 eV (10.4%), where the percentages are of those energies' mean size. By rev-vdW-DF2's static energies this ending would take up more Al even at the film's Al-poor limit, so a lone fragment here binds to a face that would probably be partly covered. The film is taken to be this form of the crystal, though it may grow in another, or be amorphous.", "series": ["Thermal ALD on θ-CuAl₂(101) with AlCl3 and then H2, in which the metal's precursor changes", "Thermal ALD on θ-CuAl₂(101) from [CuCl]3, in which the co-reactant changes", "Thermal ALD from [CuCl]3 and AlCl3 and then H2, in which the film or its face changes"], "conditions": "[CuCl]3 at 10 Pa for 2 s, then AlCl3 at 100 Pa for 10 s, then H2 at 100 Pa for 10 s, each followed by 5 s in vacuum. Single CuCl units are in equilibrium with larger molecules, which are taken to land as such units with no barrier. Single AlCl3 units are in equilibrium with larger molecules, which are taken to land as such units with no barrier.", "method": {"slab": "The slab was cut from the crystal at rev-vdW-DF2's lattice (a = 6.044, c = 4.870 Å), and is 6.3 Å thick, with its lowest 42% of atoms held and Al and Cu outermost. In rev-vdW-DF2 its surface energy is 20% above that of the lowest face that was tried, (001), at chemical potentials midway between those of the film's equilibria with its two neighbouring solids.", "dft": "Plane-wave PAW DFT in our DFT code. Each adsorbed fragment and each step was calculated alone on a slab about 11 to 14 Å wide. Learned potentials proposed poses and paths, and rev-vdW-DF2 gave the structures and the adsorbates' harmonic vibrations. r²SCAN+rVV10, optB88-vdW and RPBE are single points on those. optB88-vdW is close kin to rev-vdW-DF2, so their agreement shows little. RPBE has no dispersion, and can leave a molecule unbound on those structures, which acts as a false barrier to its landing, so its kinetics means little for bulky precursors.", "network": "The steps were listed by rule: the loss of each ligand, the scissions of small fragments, chosen transfers of H and of ligands, and the ways to volatile products. A step outside that list may be faster. A metal complex or silane that any of our cycles doses is taken only in the pose in which it lands, even where a step makes it on the face. Some have a form that is lower by 0.2 to about 2 eV, so such a step can be far too slow. The co-reactant by itself runs on all this cycle's steps, which depend on the precursor's ligands, so its own deposit, and whether growth counts as self-limited, can differ greatly between cycles on one face.", "rates": "Harmonic transition-state theory, on the adsorbates' own modes less a saddle's lowest, with those under 50 cm⁻¹ raised to that, and ideal gases with their full entropy. There's no tunnelling, and equivalent paths count once. Diffusion and a molecule's landing in its adsorbed state are assumed to have no barrier. An atom joins or leaves a solid, with no barrier, as a bare adatom. On a flat face a lone one usually lies well above the solid, so the last ligand may leave more easily at a real step or island. A metal atom can also do so with one of the face's O, as at a kink, and in a further run with one halogen. Either can give etching, which may or may not be real. Where DFT's layers of a compound film's own elements, or of Al or Zn, gather into islands, atoms also pass straight between those and the solids, which can speed etching as well as growth, though a step's values are a lone adatom's. Other atoms first have to leave theirs.", "simulation": "Our own mean-field rate equations, with 15 sites a nm² and nothing fitted to measurements, ran from the clean face for up to 100 cycles. Residues can go on building up for thousands, so even a growth that isn't marked as still changing may later fall, or stop. By-products never return, one with a metal, Si or B but no C or H leaves no faster than its vapour pressure in that functional allows (where it isn't also a reactant, and the calculated solids and 100 Pa of O2 can make it up; RPBE's is often many powers of ten above the others', and can give false etching), and the face keeps its structure. In a cycle, residues stay on top and block the face, and a solid that their chemical potentials favour is only noted. The precursor was also run by itself, on the steps that all its cycles on this face share, and once more with its metal's carbides, nitrides, oxides and phosphides free to grow and one atomic layer of the film within reach. Any carbon of its own can also become graphite, with no barrier, in a third such run, and in no other. In those three its own O, and its N except on a nitride, are crowded as its other fragments are. No other solid has a surface of its own, so the model can miss the growth of an oxide that ends a real window. The cycles ended sooner only where they repeated exactly, or were very slow to integrate. Any others are marked as still changing if their deposit varied by over 5% plus 0.005 atoms a nm² in the last 30, unless they swing. A swing's mean can depend on the time steps. The metal and each calculated compound of the film's two elements can grow, with no barrier to nucleation or to mixing, though a bare metal atom reaches a compound only through its pure solid, and one atomic layer of the earlier film can react in each cycle, or in the whole of a reactant's run by itself. Many windows rest on that depth. Bare foreign adatoms that are under 1e-20 a site name no solid, unless the face also holds islands of them, or bare carbon chains.", "crowding": "A fragment's binding weakens as in DFT's layers of it, or of one with the same two or more atoms other than H, and steeply beyond the densest, which a small cell can make too sharp for a large ligand. Any other, and NH3, is raised by the layer's spreading pressure times its van der Waals footprint, and if it's volatile by at most its binding. Any attraction in DFT's layers is left out, unless single atoms gather into islands. A gas with a calculated vapour pressure counts as volatile above 1e-4 Pa, a sharp switch that can itself start or stop the growth. Only this cycle's own layers lend their curves, so another cycle on this face may crowd the same fragment differently. A molecule that may lie on top of the layer takes almost no room, so one that evaporates slowly can pile up past a layer. A metal complex's saddle is raised as its reactants are, and any other by the mean of its two sides. There are no hydrogen bonds between unlike species, so NH3 and H2O are hindered too much. In 5678 of our rev-vdW-DF2 calculations of a fragment or a saddle in a layer of another, made after this rule was chosen, the mean rise was 0.52 eV, and 0.80 eV by this rule, whose mean error was 0.50 eV (77% of the rises' mean size). 40% of those layers were of O, CO, Cl or F, and 75% on pure metals. A full layer can jam, since a step's products need their whole size in it, which can give a false lack of growth. Growth can be very sensitive to those sizes: making one residue 7% smaller cut one cycle's a hundredfold, and giving fragments that differ only in H their own sizes, in place of one, moved some onsets by over 200 K, in several functionals alike. The model also assumes that H crowds only H, that bare metal atoms crowd only each other, that a co-reactant's own O, N, halogen, Si, B, Al or Zn species crowd only each other (but for O beside a halide or oxide precursor), and that all the rest crowd each other. In DFT's layers those groups do crowd each other. The assumption stands in for a real layer's defects and for reactions on top of it, so the groups' amounts can add up to more than a real face holds. One further run has a single group."}, "checks_against_measurements": ["This model missed our pass mark against published processes (70% of each outcome right, and temperatures within 50 K, better than guessing their median and 75% in order). So did an earlier version, whose cases guided its changes. It ran at its own doses, on flat faces, and is fitted to no case, but wasn't built blind to any. Growth counted, self-limited or not, at any temperature that the paper tried, unless one foreign solid stayed favoured. The figures are rev-vdW-DF2's. Its new cases are too few for a pass. Of 6 processes that grew the metal, it grew it in 3, but all of those are just old cases with one more dose. In 6 that grew an oxide or a nitride, it grew no metal, but nothing else either. For 7 precursors, its temperatures of decomposition were a mean 219 K from the published ones (42% of the absolute temperature; +162 K with its sign), or 120 K (23%; +40 K) if their carbon can become graphite, against 85 K for guessing their median. Many of the published ones are only upper bounds, and one is disputed. On the old cases, which are no test of the changes, it grew the metal in 19 of the 24 that did (RPBE in 4, and rev-vdW-DF2 in 2 if every adsorbate crowds every other), and wrongly in 3 of the 11 that didn't. It was off by 78 K (16%; +58 K) in 18 lowest reported temperatures of growth, against 47 K for guessing, and by 267 K (50%; +255 K) in 8 of decomposition, or 126 K (24%; +37 K) with graphite, against 86 K. Temperatures outside 50 to 650 °C count as those ends, and without graphite 9 of the 15 precursors didn't decompose below 650 °C. Most of the processes that grew the metal burn the ligands of Ru, Rh or Ir, and none confirms the model's growth from a chloride, or of a silicide or an aluminide.", "The model also missed our pass mark on published processes for Co, Cu, Ni, Pt, W and four nitrides, with no silicide or aluminide among them. They were listed beforehand, but the model was then changed after runs on closely related cycles, and a few weren't calculated. In rev-vdW-DF2 it grew the metal in 13 of 15 that did (7 if every adsorbate crowds every other, and 4 in RPBE), though two of those were only a Cu precursor's own decomposition. The count stayed at 13 until more of nitrogen's steps were added, which made it 14, but that came after these results had been seen, so the gain is no test. It grew the metal in just 2 of 12 more that had been set aside as poorer tests. It grew a conducting nitride in 2 of 10 that did, and only from 450 °C. Of 28 that gave an oxide, another nitride or nothing, it wrongly grew the conductor in 11 (4 with that crowding), and nothing in 14. With O₂ or O₃ as the only co-reactant, all 12 processes of Co, Cu, Ni and W really gave oxides, but it gave the metal in 7. It was off by a mean 122 K (23% of the absolute temperature; +89 K with its sign) in 11 lowest reported temperatures of growth, most of all on the nitrides, against 79 K for guessing their median. In 11 temperatures of decomposition, many only bounds and none on Cu or Ni, it was off by 264 K (51%; +264 K), or 135 K (26%; +84 K) with graphite, against 66 K. Those figures count as 650 °C the 2 that didn't grow below that, and the 7 that didn't decompose (1 with graphite).", "Against the tabulated enthalpies of 26 whole reactions of 12 precursors (halides, carbonyls and RuO₄), for each molecule of precursor, the mean absolute error was 1.57 eV (47% of the mean size) in rev-vdW-DF2, 1.59 (47%) in r²SCAN+rVV10, 1.94 (57%) in optB88-vdW and 1.76 (52%) in RPBE. Every one was too far uphill in every method, so the methods' spread doesn't show this error. VASP repeated three of them in all but RPBE, and was a further 0.05 to 0.36 eV uphill (2% to 13% of the error). In rev-vdW-DF2, 93 differences between them of over 0.3 eV (5.1 on average) were 15% off, and 95% had the right sign. So rev-vdW-DF2 missed our pass mark (0.5 eV and 15%). For 3 that burn two precursors' ligands, the mean absolute error was 5.53 eV (8.9% of the mean size) in rev-vdW-DF2, 4.46 (7.1%) in r²SCAN+rVV10, 5.67 (9.1%) in optB88-vdW and 4.88 (7.8%) in RPBE. So rev-vdW-DF2 missed our pass mark (the same).", "Against 15 barriers of small molecules on Ru, Rh, Ir and NiAl, derived from measurements (three are those of functionals that match molecular beams, one of them RPBE), the mean absolute error was 0.41 eV (46% of the mean size) in rev-vdW-DF2, 0.50 (55%) in r²SCAN+rVV10, 0.35 (39%) in optB88-vdW and 0.16 (18%) in RPBE. On average rev-vdW-DF2 put the 7 from the gas 0.56 eV (77%) too low, the 5 splittings on the surface 0.29 eV (31%) too low and the 3 recombinations 0.28 eV (22%) too high. In rev-vdW-DF2, 29 differences between them of over 0.2 eV (0.87 on average) were 58% off, and 86% had the right sign. So rev-vdW-DF2 missed our pass mark (0.2 eV and 25%, with differences under 50% off and 85% right in sign). RPBE met it. Trends between faces are barely tested. No measured case had a halogen, a precursor or a large ligand, or was on Mo or a silicide.", "Against 9 binding energies of H, O and small molecules on Ru, Rh and Ir, derived from measurements, the mean absolute error was 0.33 eV (29% of the mean size) in rev-vdW-DF2, 0.49 (43%) in r²SCAN+rVV10, 0.33 (29%) in optB88-vdW and 0.29 (25%) in RPBE. In rev-vdW-DF2, all of them were too strong. RPBE's error is mostly that of NH₃ and two alkanes, which it binds too weakly or not at all. In rev-vdW-DF2, 7 differences between them of over 0.2 eV (0.61 on average) were 25% off, and 100% had the right sign. So rev-vdW-DF2 missed our pass mark (0.2 eV and 25%, with differences under 50% off and 85% right in sign). Trends between faces are barely tested. No measured case had a halogen, a precursor or a large ligand, or was on Mo or a compound."], "this_network": {"fragments": 18, "steps": {"with a saddle": 21, "with an estimated top": 1, "dropped, since a fragment of theirs falls apart by itself": 1}, "layers": 5}, "how_steps_are_given": "Each functional's list is the reaction energy and the barrier (electronic, in eV), and log10 of the rate constant per second at 200, 300 and 400 °C. All are for the bare face, and count from reactants that lie apart, so crowding changes them. A rate is the constant times each reactant's coverage, and a landing's is for one site at its dose's pressure. The bonds and the prefactor are rev-vdW-DF2's, and the prefactor goes with the electronic barrier at 300 °C. The lists of fastest steps rank only scissions, chosen transfers and desorption, and not additions or most other reverse steps, which may be faster.", "cycle": {"simulation": "rev-vdW-DF2's at 300 °C", "outcome": "self-limited growth, off the film's composition", "its last cycle's balance for each Cu atom, to two figures, without traces but with side reactions, which an endless supply of gas can make huge": "0.1 [AlCl3]2(g) + 0.13 [CuCl]3(g) + 0.15 [CuCl]4(g) + 0.5 H2(g) → Cu(s) + 0.21 AlCl3(g) + HCl(g)", "route": "One closed route along that cycle's net flows, for one unit of Cu. Others run beside it, so its net reaction needn't be the balance. On balance this route takes up no AlCl3.", "net": {"reaction": "1/4 [CuCl]4(g) + 1/2 H2(g) → Cu(s) + HCl(g)", "electronic energy, and free energy at 200, 300 and 400 °C with each gas at 1 bar, in eV": {"rev-vdW-DF2": [-0.13, -0.24, -0.27, -0.29], "r²SCAN+rVV10": [-0.23, -0.34, -0.36, -0.38], "optB88-vdW": [-0.07, -0.18, -0.2, -0.22], "RPBE": [0.07, -0.04, -0.06, -0.08]}, "agreement": "The functionals agree on the sign at 300 °C, where they differ by up to 0.30 eV, or 135% of its mean size.", "by_other_methods": {"about": "Enthalpy at 298 K, partly from measurement. The gases and the solid's free atoms are in each method, in Gaussians, with rev-vdW-DF2's vibrations. The atoms condense by their elements' measured enthalpies of sublimation (CRC Handbook, 2000), and a compound forms from its elements in rev-vdW-DF2. It has no spin–orbit coupling, whose lowering of a heavy atom would put deposition further downhill. No rate or simulation uses it. Against the tabulated enthalpies of 12 reductions of gaseous halides and oxides by H₂, the mean absolute error was 0.46 eV (20% of the mean size) in ωB97M-V, 0.55 (23%) in ωB97M(2) and 0.35 (15%) in CCSD(T). So ωB97M-V missed our pass mark (0.5 eV and 15%). On the 26 reactions by which the slabs' methods were checked, the mean absolute error was 0.72 eV (21% of the mean size) in ωB97M-V, 0.85 (25%) in ωB97M(2) and 0.32 (9.4%) in CCSD(T). On the 3 that burn ligands, the mean absolute error was 1.68 eV (2.7% of the mean size) in ωB97M-V, 1.68 (2.7%) in ωB97M(2) and 0.32 (2.1%) in CCSD(T) (on the 1 that gave a value). No scored case had Rh or Ir.", "enthalpy_at_25_°C_eV": {"CCSD(T)": 0.22, "ωB97M-V": 0.03, "ωB97M(2)": 0.22}}}, "doses": [{"dose": "[CuCl]3", "sum": "1/4 [CuCl]4(g) → Cu(s) + Cl*", "steps": [{"step": "[CuCl]4(g) → 4 CuCl*", "times": "1/4", "rev-vdW-DF2": [-6.09, 0.0, 3.5, 3.3, 3.1], "r²SCAN+rVV10": [-7.09, 0.0, 3.6, 3.4, 3.2], "optB88-vdW": [-5.96, 0.0, 3.5, 3.4, 3.1], "RPBE": [-4.37, 0.0, 3.3, 2.9, 2.6]}, {"step": "CuCl* → Cu* + Cl*, with no saddle by assumption", "note": "Many starts of CuCl* fell apart as they relaxed on the learned potential PET-MAD, so the simulation lets it split and rejoin with no saddle, beside any path that has one. DFT didn't test that.", "reaction_energy_eV": {"rev-vdW-DF2": -0.16, "r²SCAN+rVV10": -0.19, "optB88-vdW": -0.17, "RPBE": -0.19}}, {"step": "Cu* → Cu(s)", "reaction_energy_eV": {"rev-vdW-DF2": 0.0, "r²SCAN+rVV10": 0.02, "optB88-vdW": -0.02, "RPBE": 0.13}}]}, {"dose": "H2", "sum": "1/2 H2(g) + Cl* → HCl(g)", "steps": [{"step": "H2(g) → H2*", "times": "1/2", "rev-vdW-DF2": [-0.04, 0.0, 5.8, 5.7, 5.7], "r²SCAN+rVV10": [-0.04, 0.0, 5.8, 5.7, 5.7], "optB88-vdW": [-0.06, 0.0, 5.8, 5.7, 5.7], "RPBE": [0.01, 0.01, 5.8, 5.7, 5.7]}, {"step": "H2* → 2 H*", "times": "1/2", "rev-vdW-DF2": [-0.45, 0.68, 3.5, 4.6, 5.3], "r²SCAN+rVV10": [-0.78, 0.42, 6.2, 6.8, 7.3], "optB88-vdW": [-0.41, 0.79, 2.3, 3.6, 4.5], "RPBE": [-0.34, 0.83, 2.0, 3.3, 4.3], "bonds_at_the_saddle": "H–H 1.23 Å", "log10_prefactor": 10.6}, {"step": "Cl* + H* → HCl*", "rev-vdW-DF2": [1.54, 1.6, -3.3, -0.4, 1.7], "r²SCAN+rVV10": [1.88, 1.97, -7.2, -3.6, -1.1], "optB88-vdW": [1.56, 1.66, -3.9, -0.9, 1.2], "RPBE": [1.42, 1.58, -3.1, -0.2, 1.8], "bonds_at_the_saddle": "Cl–H 1.48 Å", "log10_prefactor": 13.7}, {"step": "HCl* → HCl(g)", "rev-vdW-DF2": [0.26, 0.26, 11.5, 11.9, 12.1], "r²SCAN+rVV10": [0.25, 0.25, 11.6, 12.0, 12.2], "optB88-vdW": [0.28, 0.28, 11.2, 11.7, 11.9], "RPBE": [-0.02, 0.0, 13.0, 13.1, 13.1], "log10_prefactor": 14.1}]}]}, "competing_reactions": {"fastest_steps_of_each_reactant_and_ligand": {"CuCl*": [{"step": "CuCl* → Cu* + Cl*", "rev-vdW-DF2": [-0.16, 0.07, 11.7, 11.8, 11.9], "r²SCAN+rVV10": [-0.19, 0.06, 11.8, 11.9, 12.0], "optB88-vdW": [-0.17, 0.05, 11.8, 11.9, 12.0], "RPBE": [-0.19, 0.07, 11.7, 11.8, 11.9], "bonds_at_the_saddle": "Cu–Cl 2.84 Å", "log10_prefactor": 12.4}, {"step": "CuCl* + Al* → AlCl* + Cu*", "rev-vdW-DF2": [-0.14, 0.4, 8.3, 9.0, 9.6], "r²SCAN+rVV10": [-0.05, 0.62, 5.9, 7.1, 7.9], "optB88-vdW": [-0.18, 0.34, 8.9, 9.6, 10.0], "RPBE": [-0.36, 0.4, 8.3, 9.0, 9.5], "bonds_at_the_saddle": "Cu–Cl 3.17 Å, Cl–Al 3.15 Å", "log10_prefactor": 12.5}, {"step": "AlCl2* + CuCl* → AlCl3* + Cu*", "note": "Its top isn't a converged saddle, but is held where a learned potential's was.", "rev-vdW-DF2": [-0.18, 0.43, 8.0, 8.8, 9.3], "r²SCAN+rVV10": [-0.2, 0.44, 7.8, 8.7, 9.2], "optB88-vdW": [-0.23, 0.43, 8.0, 8.8, 9.4], "RPBE": [-0.21, 0.54, 6.8, 7.8, 8.5], "log10_prefactor": 12.5}, {"step": "CuCl* → CuCl(g)", "rev-vdW-DF2": [3.48, 3.48, -20.5, -14.2, -9.8], "r²SCAN+rVV10": [4.01, 4.01, -26.1, -18.8, -13.7], "optB88-vdW": [3.44, 3.44, -20.1, -13.8, -9.5], "RPBE": [2.79, 2.79, -13.2, -8.1, -4.6], "log10_prefactor": 16.4}], "AlCl3*": [{"step": "AlCl3* → AlCl2* + Cl*", "rev-vdW-DF2": [0.02, 0.07, 12.1, 12.2, 12.3], "r²SCAN+rVV10": [0.01, 0.05, 12.3, 12.4, 12.4], "optB88-vdW": [0.06, 0.06, 12.1, 12.3, 12.3], "RPBE": [0.02, 0.05, 12.3, 12.4, 12.4], "bonds_at_the_saddle": "Al–Cl 3.07 Å", "log10_prefactor": 12.8}, {"step": "AlCl3* + CuCl* → AlCl4* + Cu*", "rev-vdW-DF2": [0.39, 0.49, 6.9, 7.8, 8.4], "r²SCAN+rVV10": [0.57, 0.7, 4.7, 6.0, 6.9], "optB88-vdW": [0.33, 0.49, 6.9, 7.8, 8.4], "RPBE": [0.3, 0.71, 4.5, 5.8, 6.8], "bonds_at_the_saddle": "Cu–Cl 2.72 Å, Al–Cl 2.56 Å", "log10_prefactor": 12.1}, {"step": "AlCl3* → AlCl3(g)", "rev-vdW-DF2": [1.56, 1.56, 0.1, 2.8, 4.7], "r²SCAN+rVV10": [1.78, 1.78, -2.2, 0.9, 3.1], "optB88-vdW": [1.61, 1.61, -0.4, 2.4, 4.3], "RPBE": [0.78, 0.78, 8.4, 9.7, 10.6], "log10_prefactor": 16.6}], "H2*": [{"step": "H2* → H2(g)", "rev-vdW-DF2": [0.04, 0.04, 11.5, 11.4, 11.4], "r²SCAN+rVV10": [0.04, 0.04, 11.6, 11.5, 11.4], "optB88-vdW": [0.06, 0.06, 11.4, 11.3, 11.3], "RPBE": [-0.01, 0.0, 12.1, 11.9, 11.7], "log10_prefactor": 11.8}, {"step": "H2* → 2 H*", "values": "as above"}, {"step": "H2* + Cl* → HCl* + H*", "rev-vdW-DF2": [1.09, 1.25, -2.7, -0.6, 0.9], "r²SCAN+rVV10": [1.1, 1.29, -3.1, -1.0, 0.6], "optB88-vdW": [1.15, 1.34, -3.7, -1.4, 0.2], "RPBE": [1.08, 1.34, -3.6, -1.4, 0.2], "bonds_at_the_saddle": "H–H 1.15 Å, H–Cl 1.49 Å", "log10_prefactor": 10.4}]}, "the_precursor_alone": {"about": "One dose and purge of the precursor on the clean face at 400 °C, in rev-vdW-DF2's simulation.", "gases_given_off_less_taken_up_per_nm2": {"AlCl3(g)": 10, "[CuCl]3(g)": -8.3, "[CuCl]4(g)": -3.7, "CuCl(g)": -0.014, "Cl2(g)": 0.0088}, "left_on_each_nm2": {"Cl*": 9.9, "Cu*": 6.5}, "one_of_its_routes": "[CuCl]3(g) → 3 Cu(s) + 3 Cl*", "steps": [{"step": "[CuCl]3(g) → 3 CuCl*", "rev-vdW-DF2": [-4.88, 0.0, 2.9, 3.3, 3.4], "r²SCAN+rVV10": [-5.66, 0.0, 2.6, 3.0, 3.3], "optB88-vdW": [-4.79, 0.0, 2.8, 3.2, 3.4], "RPBE": [-3.52, 0.0, 3.4, 3.5, 3.5]}, {"step": "CuCl* → Cu* + Cl*, with no saddle by assumption", "times": "3", "values": "as above"}, {"step": "Cu* → Cu(s)", "times": "3", "values": "as above"}]}, "by_thermodynamics": {"about": "Each reactant's most favourable overall reaction by itself or with the film, whatever its rate, among the calculated solids and this network's gases, by rev-vdW-DF2's free energy at 300 °C.", "[CuCl]3": {"reaction": "16/3 CuAl2(s) + [CuCl]4(g) → 28/3 CuAl(s) + 2/3 [AlCl3]2(g)", "electronic energy, and free energy at 200, 300 and 400 °C with each gas at 1 bar, in eV": {"rev-vdW-DF2": [-6.86, -6.21, -6.08, -5.94], "r²SCAN+rVV10": [-7.93, -7.28, -7.15, -7.01], "optB88-vdW": [-7.03, -6.38, -6.25, -6.12], "RPBE": [-5.63, -4.99, -4.85, -4.72]}, "agreement": "The functionals agree on the sign at 300 °C, where they differ by up to 2.30 eV, or 38% of its mean size."}, "AlCl3": {"reaction": "AlCl3(g) → 1/2 [AlCl3]2(g)", "electronic energy, and free energy at 200, 300 and 400 °C with each gas at 1 bar, in eV": {"rev-vdW-DF2": [-0.63, -0.22, -0.14, -0.06], "r²SCAN+rVV10": [-0.72, -0.3, -0.23, -0.15], "optB88-vdW": [-0.65, -0.24, -0.16, -0.08], "RPBE": [-0.46, -0.05, 0.03, 0.11]}, "agreement": "The functionals disagree on the sign at 300 °C, where they differ by up to 0.26 eV, or 186% of its mean size."}, "H2": "none"}, "decomposition_in_the_gas": {"method": "Single points in Gaussian bases in our DFT code, on PBE0-D3(BJ) structures, for the single steps that a search with the learned potential OrbMol-v2 found likeliest. Saddles have transition-state theory's rates, and bonds that break without one a ceiling, from rejoining at every collision. The rates are for 10 Pa of the vapour in 100 Pa of N2, and are forward ones alone, so less is lost where the products rejoin. Surfaces, chains and routes of several steps aren't counted, and can be far faster. Against 5 measured rates of silanes' and aluminium alkyls' eliminations at high pressure, the rates were off by a mean factor of 18.1 in ωB97M-V, 19.8 in PBE0-D3(BJ) and 86.0 in r²SCAN-D4. As free-energy barriers, in ωB97M-V, 8 differences between them of over 0.2 eV (0.68 on average) were 29% off, and 100% had the right sign. So ωB97M-V missed our pass mark (tenfold, with differences under 50% off and 85% right in sign). No transition metal's rate was checked, nor the slowing at low pressure. These rates aren't in the simulation.", "[CuCl]3": {"fastest_at_400_°C": "CuCl → Cu + Cl", "doubts": ["These are the rates of the route through single CuCl alone, and neither the vapour's rate nor a ceiling on it: at 300 °C it's mostly oligomers, which may decompose far faster by themselves."], "log10 of the calculated channels' forward rate per second at 200, 300 and 400 °C": {"ωB97M-V": [-45.8, -35.2, -27.9], "PBE0-D3(BJ)": [-34.2, -27.0], "r²SCAN-D4": [-48.6, -37.5, -29.8], "ωB97M(2)": [-47.5, -36.6, -29.0]}, "notes_on_the_results": {"doubts": ["The splitting of Cu2Cl2 or Cu3Cl3 or Cu4Cl4 isn't counted as decomposition. In ωB97M-V, under 0.1% of the formula units in 10 Pa are single CuCl at 100 °C, and under 0.1% at 400 °C. The total lacks their reactions with each other, and the oligomers' own channels."]}}, "AlCl3": {"fastest_at_400_°C": "AlCl3 → AlCl2 + Cl", "log10 of a ceiling on the calculated channels' forward rate per second at 200, 300 and 400 °C": {"ωB97M-V": [-40.4, -30.4, -24.0], "PBE0-D3(BJ)": [-38.6, -28.8, -22.6], "r²SCAN-D4": [-38.8, -29.1, -22.9], "ωB97M(2)": [-39.3, -29.6, -23.4], "CCSD(T)": [-39.3, -29.6, -23.4]}, "notes_on_the_results": {"doubts": ["The splitting of Al2Cl6 isn't counted as decomposition. In ωB97M-V, 0.134% of the formula units in 10 Pa are single AlCl3 at 100 °C, and 99.8% at 400 °C. The total lacks their reactions with each other, and the oligomers' own channels."]}}, "H2": {"fastest_at_400_°C": "H2 → 2 H", "log10 of a ceiling on the calculated channels' forward rate per second at 200, 300 and 400 °C": {"ωB97M-V": [-39.8, -31.6, -25.8], "PBE0-D3(BJ)": [-38.0, -30.1, -24.5], "r²SCAN-D4": [-39.4, -31.3, -25.6], "ωB97M(2)": [-39.8, -31.6, -25.8], "CCSD(T)": [-40.2, -31.9, -26.1]}}}}, "simulated_growth": {"about": "Simulated every 25 °C. Growth is the metal's atoms a nm² in the last cycle, and counts from 0.15. It's unlimited, as in chemical vapour deposition, if it's over 30 or if a dose of the precursor by itself still deposits over a quarter as much after 200 to 1,900 s of it, on the shared steps, which lack any traps or routes that this cycle's add. That deposit may then still be changing, by tenfold or more. What one reactant deposits otherwise is named at about that share, and etching is a net loss of the metal. Such rates assume an endless supply of gas. Self-limited growth needn't be saturated, since the cycle may clear the residues that stop a reactant by itself. A window is where growth is self-limited, the metal's share of the deposit is within 9 at.% of the film's, the precursor doesn't go on depositing with its residues, and no foreign solid is named. One is named only if it's favoured at the end of every dose (in unlimited growth, of the precursor's), among the elements and the incomplete set of compounds, nearly all binary, that were calculated. The face also has to hold over one atom a nm² of each of its foreign elements, even if only in whole ligands, so a solid may be favoured within a window too. Of several, the one that gains most for each of its atoms is named, though another may be more stable. Where the cycles swing, and no solid passes that test in all of them, one that passes it in over half of them is named. All four functionals put every checked deposition from a halide, a carbonyl or RuO4 too far uphill, by about half of its enthalpy's mean size, so a lack of growth, or etching, may be false even where they agree.", "doubt": "For this halide the functionals may err downhill. rev-vdW-DF2's enthalpy of 1/4 [CuCl]4(g) → Cu(s) + 1/2 Cl2(g) at 25 °C is 0.72 eV, 28% under ωB97M-V's 1.00 (which uses the metal's measured sublimation), and optB88-vdW's is near it. So their growth, above all by the precursor alone, may be false or begin too cold. Any metal from the precursor by itself grows at this compound face's rates, though it would soon cover the face, so such growth may be false. In rev-vdW-DF2 CuCl's dose is over 10,000 times its vapour pressure at 50 °C, so it would probably just condense there. The model doesn't let it, so any growth there may be false. Near or below the simulated amounts of Cu* and Cl*, DFT's layers rebuild the face or react, so their saturation is unsure, and a real face may go on reacting.", "rev-vdW-DF2": {"°C": [100, 150, 200, 250, 300, 350, 400], "Cu in a cycle": [0.012, 0.1, 0.26, 1.6, 3.7, 5.6, 7.8], "Al in a cycle": [0, 0, 0, 0, 0, 0, 0], "Cu from the precursor alone": [0, 0, 0, 0, 0, 0, 0.018], "at_175_°C_where_the_cycles_give_no_growth": {"left_on_each_nm2": {"Cl*": 9.9, "Cu*": 6.5, "AlCl4*": 1.4, "H*": 0.058}, "most_limiting_step": "Cl* + H* → HCl*, in the dose and purge of H2. Its barrier on the bare face is 1.60 eV. Made ten times faster both ways, it raises the growth a few cycles later from 0.12 to 0.4, the most of 6 tried that pile up no residue. Over the last 20 of 200 more cycles the mean growth is 0.4 with that haste, and 0.12 without."}}, "r²SCAN+rVV10": {"°C": [100, 150, 200, 250, 300, 350, 400], "Cu in a cycle": [0, 0.0076, 0.022, 0.056, 0.53, 2.7, 4.6], "Al in a cycle": [0, 0, 0, 0, 0, 0, 0], "Cu from the precursor alone": [0, 0, 0, 0, 0, 0, 0], "at_250_°C_where_the_cycles_give_no_growth": {"left_on_each_nm2": {"Cl*": 9.9, "Cu*": 6.5}, "most_limiting_step": "Cl* + H* → HCl*, in the dose and purge of H2. Its barrier on the bare face is 1.97 eV. Made ten times faster both ways, it raises the growth a few cycles later from 0.056 to 0.45, the most of 5 tried that pile up no residue. Over the last 20 of 200 more cycles the mean growth is 0.45 with that haste, and 0.056 without."}}, "optB88-vdW": {"°C": [100, 150, 200, 250, 300, 350, 400], "Cu in a cycle": [0, 0.014, 0.058, 0.21, 1.4, 3.7, 5.8], "Al in a cycle": [0, 0, 0, 0, 0, 0, 0], "Cu from the precursor alone": [0, 0, 0, 0, 0, 0, 0.0052], "where_the_layer_swings_from_cycle_to_cycle_so_that_the_last_ones'_mean_is_given": "650 °C", "at_225_°C_where_the_cycles_give_no_growth": {"left_on_each_nm2": {"Cl*": 9.9, "Cu*": 6.5, "AlCl4*": 0.16}, "most_limiting_step": "Cl* + H* → HCl*, in the dose and purge of H2. Its barrier on the bare face is 1.66 eV. Made ten times faster both ways, it raises the growth a few cycles later from 0.079 to 0.28, the most of 6 tried that pile up no residue. Over the last 20 of 200 more cycles the mean growth is 0.28 with that haste, and 0.079 without."}}, "RPBE": {"outcomes": {"50 to 250 °C": "no growth of CuAl2", "275 to 475 °C": "self-limited growth, off the film's composition", "500 °C": "no growth of CuAl2", "525 °C": "etching", "550 to 650 °C": "etching; a dose converts or removes nearly all of the main solid within reach, so the amounts may depend on that assumed depth"}, "°C": [100, 150, 200, 250, 300, 350, 400], "Cu in a cycle": [0, 0, 0.013, 0.071, 0.3, 0.68, 2.2], "Al in a cycle": [0, 0, 0, 0, 0, 0, 0], "Cu from the precursor alone": [0, 0, 0, 0, 0, 0, 0], "where_the_layer_swings_from_cycle_to_cycle_so_that_the_last_ones'_mean_is_given": "500 to 525 °C", "at_250_°C_where_the_cycles_give_no_growth": {"left_on_each_nm2": {"Cu*": 6.5, "Cl*": 3.1, "CuCl*": 1.8}, "most_limiting_step": "H2* → 2 H*, in the dose and purge of H2. Its barrier on the bare face is 0.83 eV. Made ten times faster both ways, it raises the growth a few cycles later from 0.071 to 0.14, the most of 5 tried that pile up no residue. Over the last 20 of 200 more cycles the mean growth is 0.14 with that haste, and 0.071 without."}}, "rev-vdW-DF2, if every adsorbate crowds every other": {"50 to 425 °C": "no growth of CuAl2", "450 to 500 °C": "unlimited growth, off the film's composition", "525 to 550 °C": "self-limited growth, off the film's composition", "575 to 650 °C": "unlimited growth, off the film's composition"}, "rev-vdW-DF2, if a metal atom can join or leave the film with one halogen, as at a kink": {"50 to 175 °C": "no growth of CuAl2", "200 to 575 °C": "self-limited growth, off the film's composition", "600 to 650 °C": "unlimited growth, off the film's composition"}}, "one_simulated_cycle": {"about": "Cycle 4 of rev-vdW-DF2's simulation at 300 °C, on each nm². Only the largest amounts are given.", "doses": [{"dose": "[CuCl]3", "gases_given_off_less_taken_up": {"[CuCl]4(g)": -0.56, "[CuCl]3(g)": -0.48}, "left_after_its_purge": {"Cl*": 10, "Cu*": 6.5}, "change_in_solids": {"Cu(s)": 3.9}}, {"dose": "AlCl3", "gases_given_off_less_taken_up": {"AlCl3(g)": 0.75, "[AlCl3]2(g)": -0.38}, "left_after_its_purge": {"Cl*": 9.9, "Cu*": 6.5}, "change_in_solids": {}}, {"dose": "H2", "gases_given_off_less_taken_up": {"HCl(g)": 3.7, "H2(g)": -1.8}, "left_after_its_purge": {"Cu*": 6.5, "Cl*": 6.1, "CuCl*": 0.18}, "change_in_solids": {"Cu(s)": -0.18}}]}, "simulated_window_up_to_400_°C": {"rev-vdW-DF2": "none", "r²SCAN+rVV10": "none", "optB88-vdW": "none", "RPBE": "none", "agreement": "No functional has one.", "rev-vdW-DF2, if every adsorbate crowds every other": "none", "rev-vdW-DF2, if a metal atom can join or leave the film with one halogen, as at a kink": "none", "self-limited growth, without the window's other conditions": {"rev-vdW-DF2": "200 to 400 °C", "r²SCAN+rVV10": "275 to 400 °C", "optB88-vdW": "250 to 400 °C", "RPBE": "275 to 400 °C"}}}